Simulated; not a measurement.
{"formula": "Hg2SiS4", "space_group": "I-42m", "property": "band gap under pressure", "method": {"name": "r²SCAN+rVV10, from cells of slightly less and more volume with the shape and atoms relaxed, at 0 K", "program": "dft", "known_error": "In our tests of r²SCAN on nine mostly stiff crystals without moments, the gap's dE/d ln V was on average 1.0 eV from the measured one and its dE/dP 7 meV per GPa, though a soft crystal's error per GPa can be many times that."}, "notes": ["The slopes leave out spin–orbit coupling, which can change them.", "The remaining notes are on the crystal's structure and ground state.", "The gap in r²SCAN+rVV10 is typically 20 to 30% too narrow, by our tests."], "values": {"gap_slope_with_pressure_meV_per_GPa": 112, "gap_slope_with_log_volume_eV": -4.29, "least_direct_gap_slope_with_log_volume_eV": -1.28, "hydrostatic_bulk_modulus_GPa": 38.1}, "structure": {"cell": {"a": 5.848, "c": 9.899}, "sites": [["Hg", "4d", 0, 0.5, 0.25], ["Si", "2a", 0, 0, 0], ["S", "8i", 0.2278, 0.2278, 0.1008]], "relaxed_in": "r²SCAN+rVV10", "starting_structure": "a calculated one, made by putting other elements into a structure from the Materials Project or the Crystallography Open Database and relaxing it with the learned potential PET-OMat"}, "ground_state": {"method": "r²SCAN+rVV10", "program": "dft", "energy_above_hull_meV_per_atom": 12, "band_gap_eV": 1.56, "band_gap_with_spin_orbit_eV": 1.56, "magnetic_order": "none"}, "notes_on_the_results": {"notes": ["With 2% less and more volume (steps of 0.02 in ln V), and the shape and atoms relaxed, the pressure changes by +0.79 and −0.73 GPa, which is a bulk modulus of 38.1 GPa. Each 1% of volume changes a by 0.45% and c by 0.09%.", "The r²SCAN+rVV10 gap changes by +84 meV when squeezed and by −87 meV when stretched, so dE/d ln V is −4.29 eV and dE/dP is 112.5 meV per GPa.", "The least direct gap changes by +23 meV when squeezed and by −28 meV when stretched, so its dE/d ln V is −1.28 eV and its dE/dP is 33.6 meV per GPa."]}, "run_times": {"this_property": ["r²SCAN+rVV10 relaxation in a fixed cell, 5 runs (7 atoms, 245 k-points): from 6 s to 10 s (both of those: 1 step) on 16 vCPUs (Intel Xeon), summing to 43 s.", "r²SCAN+rVV10 single point with band energies, 3 runs (7 atoms, 75 k-points, bands at 38 k-points): 13 s each on 4 vCPUs (Intel Xeon), summing to 39 s.", "Together these used 14 vCPU-minutes."]}}